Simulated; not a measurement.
{"series": "Co(cyclo[CCHCHCHCH])* → Co* + cyclo[CCHCHCHCH]* on CoSi(100)", "what_changes": "the layer that covers the face", "about": "These values are gathered from the members' own records, and the series may have further members that aren't given here. A pair of members is compared in the methods that have both. The methods disagree on it if two put it in opposite orders, each by more than any stated margin, and it's otherwise too close to tell if one is within that margin. Signs are counted likewise. A percentage is null where the mean size is within the margin. Agreement between methods doesn't show that they're right.", "quantities": [{"quantity": "the top above the reactants, in eV", "methods_and_checks": ["Plane-wave PAW DFT. rev-vdW-DF2 made the structures and vibrations, from starts that learned potentials proposed, and r²SCAN+rVV10, optB88-vdW and RPBE are single points on those structures. optB88-vdW is close kin to rev-vdW-DF2, so their agreement shows little. RPBE has no dispersion, so it binds large fragments too weakly, to the slab and to each other. A star marks what is adsorbed. Energies are electronic, with no zero-point energy unless they say so. PET-MAD ran with D3 dispersion. A covered cell keeps its whole layer, and no barrier to getting through that is counted. Against 15 barriers of small molecules on Ru, Rh, Ir and NiAl, derived from measurements (three are those of functionals that match molecular beams, one of them RPBE), the mean absolute error was 0.41 eV (46% of the mean size) in rev-vdW-DF2, 0.50 (55%) in r²SCAN+rVV10, 0.35 (39%) in optB88-vdW and 0.16 (18%) in RPBE. On average rev-vdW-DF2 put the 7 from the gas 0.56 eV (77%) too low, the 5 splittings on the surface 0.29 eV (31%) too low and the 3 recombinations 0.28 eV (22%) too high. In rev-vdW-DF2, 29 differences between them of over 0.2 eV (0.87 on average) were 58% off, and 86% had the right sign. So rev-vdW-DF2 missed our pass mark (0.2 eV and 25%, with differences under 50% off and 85% right in sign). RPBE met it. Trends between faces are barely tested. No measured case had a halogen, a precursor or a large ligand, or was on Mo or a silicide. That check is of clean faces. Among spectators only two values were checked, water's binding among O on Ru and CO's barrier to burning among O on Rh (with 0.44 of a layer, against the measured 0.5), and the mean absolute error was 0.18 eV (20% of the mean size) in rev-vdW-DF2, 0.33 (37%) in r²SCAN+rVV10, 0.18 (21%) in optB88-vdW and 0.27 (30%) in RPBE. These are too few for a pass."], "members": [{"member": "none", "note": "In DFT a rough band between a minimum of the reactants and one of the products showed no saddle above both, so the top is the highest minimum on it.", "rev-vdW-DF2": 2.02, "r²SCAN+rVV10": 2.31, "optB88-vdW": 1.92, "RPBE": 1.76}, {"member": "Si*, 18 in the cell, or 15.4 a nm²", "note": "Its own record lists doubts.", "rev-vdW-DF2": 1.84, "r²SCAN+rVV10": 1.96, "optB88-vdW": 1.87, "RPBE": 2.01}], "agreement": {"margin": 0.05, "all methods but RPBE": {"on_each_member's_sign": {"agree": 2, "disagree": 0}, "on_each_pair's_order": {"agree": 0, "disagree": 0, "too_close_to_tell": 1}}, "all methods": {"on_each_member's_sign": {"agree": 2, "disagree": 0}, "on_each_pair's_order": {"agree": 0, "disagree": 1}}, "r²SCAN+rVV10 against rev-vdW-DF2": {"on_each_member's_sign": {"agree": 2, "disagree": 0}, "on_each_pair's_order": {"agree": 1, "disagree": 0}, "mean_difference": 0.205, "mean_absolute_difference_as_percent_of_the_mean_size": 10.6, "mean_absolute_difference_in_changes_between_members_as_percent_of_their_mean_size": 94.4}, "optB88-vdW against rev-vdW-DF2": {"on_each_member's_sign": {"agree": 2, "disagree": 0}, "on_each_pair's_order": {"agree": 0, "disagree": 0, "too_close_to_tell": 1}, "mean_difference": -0.035, "mean_absolute_difference_as_percent_of_the_mean_size": 3.4, "mean_absolute_difference_in_changes_between_members_as_percent_of_their_mean_size": 72.2}, "RPBE against rev-vdW-DF2": {"on_each_member's_sign": {"agree": 2, "disagree": 0}, "on_each_pair's_order": {"agree": 0, "disagree": 1}, "mean_difference": -0.045, "mean_absolute_difference_as_percent_of_the_mean_size": 11.1, "mean_absolute_difference_in_changes_between_members_as_percent_of_their_mean_size": 238.9}}}]}